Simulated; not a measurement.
{"property": "formation energy and charge levels of a defect in a 2D semiconductor or insulator", "host": "monolayer PtSe₂ (1T)", "formula": "PtSe2", "defect": "Re on a site of Se", "symbol": "Re_Se", "series": ["Atoms on a site of Se, in monolayer PtSe₂, with what is put in changing", "Monolayers with Re on the site of an anion, with the host changing"], "method": "Plane-wave PAW DFT in our DFT code, on a free-standing monolayer that repeats only in its plane, with no symmetry and no vibrations. r²SCAN+rVV10 made 83 rough relaxations in a cell of 36 sites at one k-point, from different sites, remade bonds, random moves and net spins, and from the lowest neutral shapes among 120 relaxations in a learned potential. The search had no starts from the learned potential PET-MAD. In 3,051 other cases its starts gave a neutral form over 0.1 eV (4% of a typical gap) below the other first starts' in 1.0%, and such a form of another defect in 2.4%. That test covered only neutral states. r²SCAN+rVV10 relaxed the lowest few at each charge in the main cell of 75 sites at Γ, and HSE06, which has no dispersion here, relaxed the lowest few of those, and each charge's shape at the next. r²SCAN+rVV10 also tried HSE06's lowest. rev-vdW-DF2 relaxed only r²SCAN+rVV10's lowest, or failing that HSE06's. Each of these three functionals has its own lattice, which is held. Forces were brought under 0.025 eV/Å. The charges from −2 to +2 were tried. The screened hybrid is a single point on HSE06's structure. It is r²SCAN with a share of exact exchange that follows the sheet's calculated screening, from 6% at short range to 100% at long range. Spin–orbit coupling is only in the values that name it, which are single points with any moment along the normal. Each listed charge's lowest state in the main cell was tested by our DFT code's search for lower electronic states. A charged cell is corrected to a lone defect by our own form of the dielectric-slab correction (after Komsa and others, Phys. Rev. X 4, 031044), with r²SCAN+rVV10's static polarisabilities and the far atoms' potentials.", "lab_check_and_known_error": "This kind missed its lab check for levels, sites and ionisation energies, and passed it for the type of doping. The levels were measured by tunnelling in Mo and W dichalcogenides on substrates, while these sheets are free, and are themselves uncertain by 0.1 to 0.35 eV. With spin–orbit shifts added, HSE06's one-electron levels missed 21 measured depths by 0.30 eV on average (14% of the gap, against a mark of 10%), mostly by being shallower, and ordered 87% of clearly different pairs rightly. Its charge transition levels missed 12 by 0.29 eV (15%), the screened hybrid's by 0.27 (14%), and both ordered only 55% rightly. HSE06 had the measured type of doping in 24 of 26 cases, and the site, shape or spin in 10 of 14, some of them measured on thicker crystals, and two hosts' ionisation energies missed by 3% on average. Before doubtful measurements were set aside those were 25 of 29, 10 of 15 and, for three hosts, 6%. No formation energy was checked against a measurement. In r²SCAN+rVV10, and mostly in Mo and W dichalcogenides, a cell about twice as large moved formation energies and levels by 0.02 eV on average (under 1% of the mean energy or gap), though a shallow carrier's can move by 0.2. In that functional VASP repeated 49 formation energies to 0.02 eV on average (0.7% of their mean size), and 99 levels to under 0.01 eV (0.3% of the gap). In 59 cases from across this kind, a search with three times the starts found an HSE06 state that was over 0.1 eV lower (4% of a typical gap) at 10 of 195 charges, by up to 0.85 eV, though at none in a Mo or W dichalcogenide.", "definitions": "A defect counts as named while its guests stay near their sites and no other atom leaves its own by most of a bond. Other defects of the same atoms, such as swaps, weren't searched in full. Charge transition levels are thermodynamic, between the lowest shapes and spins found at each charge, and include the weakly screened energy of charging a sheet in vacuum. Of the band gaps, only the screened hybrid's and G₀W₀'s have that energy too, so a level just beyond another method's edge (a negative depth) can be inside a free sheet's gap. The screened hybrid's depths can be a few tenths of an eV too large, as its gap is mostly wider than G₀W₀'s and lacks spin–orbit coupling. A substrate or a dielectric would narrow the gap, and make donors and acceptors shallower. A carrier spreads over the cell if its mean weight on the outer half of the atoms is over 60% of that on all. A charge that is only such a carrier isn't counted, and a method that doesn't hold a charge has no value for its levels. A defect that is positive at mid-gap acts as a donor, and one that is negative as an acceptor, while a neutral one may still be a deep trap. There two charges are given where a level lies within 0.1 eV, and a neutral defect's spread carrier counts as given up. The screening length is 2π times the in-plane polarisability. One-electron levels are Kohn–Sham eigenvalues above that method's valence band, aligned by the far atoms with no charge correction. They're among the ten bands on either side of the last filled one, less those that spread over the cell. Without spin or spin–orbit coupling each holds two electrons. HSE06's solid reservoirs have r²SCAN+rVV10's cells, which are scaled to its own minimum unless they hold layers, chains or molecules. In a limit that is rich in one of the host's elements, the monolayer sets the other's, and no further compound is considered. A method in which the monolayer is unstable against its elements has no such limits. Heights count from the bent sheet, and nearest atoms are in Å from the defect's middle, with z along the normal. Moments are Hirshfeld's. A small v is a vacancy.", "notes": ["HSE06 suits metals poorly, so its formation energies that rest on metallic Pt are less sure, though the levels don't rest on that. In HSE06, r²SCAN+rVV10 and rev-vdW-DF2 that metal has a cohesion of about 4.9, 6.1 and 5.9 eV an atom.", "HSE06 suits metals poorly, so its formation energies that rest on metallic Re are less sure, though the levels don't rest on that. In HSE06, r²SCAN+rVV10 and rev-vdW-DF2 that metal has a cohesion of about 6.8, 8.0 and 8.1 eV an atom.", "In HSE06 and r²SCAN+rVV10 neutral Re_Se is metastable, since the same atoms are lower as another defect, which is described at the end. No barrier between them was calculated, and no other neutral value is of that form.", "Re_Se(-1) has another spin within 0.05 eV in HSE06, so its spin is undecided.", "Re_Se(-1) has opposed moments in HSE06, which favours them, so it may be a broken-symmetry stand-in for the true spin state. Its largest moment is 3.1 μB there, and 2.9 in r²SCAN+rVV10.", "In HSE06 the level to the charge +2 lies well inside the valence band, and isn't listed.", "In HSE06 the level to the charge +1 lies well inside the valence band, and isn't listed.", "In the screened hybrid the charge -1 is stable over less than 0.15 eV, which is within the method's error."], "host_values": {"lattice_constants_Å": {"HSE06": [3.692], "r²SCAN+rVV10": [3.684], "rev-vdW-DF2": [3.719]}, "bonds_in_HSE06_Å": {"Pt–Se": [2.5]}, "band_gap_eV": {"HSE06": 1.98, "screened hybrid": 2.47, "r²SCAN+rVV10": 1.57, "rev-vdW-DF2": 1.3, "r²SCAN+rVV10 with spin–orbit coupling": 1.4, "G₀W₀ from r²SCAN, on HSE06's structure": 2.35}, "valence_band_from_the_vacuum_eV": {"HSE06": -6.13, "screened hybrid": -6.44, "r²SCAN+rVV10": -5.95, "rev-vdW-DF2": -5.86, "r²SCAN+rVV10 with spin–orbit coupling": -5.75}, "static_screening_length_in_r²SCAN+rVV10_Å": 45.9, "formation_energy_eV_per_formula_unit": {"HSE06": -1.55, "r²SCAN+rVV10": -1.06, "rev-vdW-DF2": -0.88}}, "formation_energy_when_neutral_eV": {"caution": "Some of these results are doubtful; see the notes after them.", "from hcp Re and solid Se (P3_121)": {"HSE06": 4.25, "r²SCAN+rVV10": 4.47, "rev-vdW-DF2": 4.7}, "on the two limits": "They are lower bounds, since a guest's own compounds with the host's elements may form first, which can raise them by several eV.", "Pt-rich, with Re from hcp Re": {"HSE06": 3.48, "r²SCAN+rVV10": 3.94, "rev-vdW-DF2": 4.26}, "Se-rich, with Re from hcp Re": {"HSE06": 4.25, "r²SCAN+rVV10": 4.47, "rev-vdW-DF2": 4.7}, "notes_on_the_results": {"caution": ["The defect overlaps its images, so this value depends on the cell's size. In r²SCAN+rVV10 it moves by +0.23 eV from Γ to the zone's boundary. At the charge 0 the same atoms were 1.3 eV lower as another defect, in HSE06, which isn't counted."]}}, "charge_with_the_Fermi_level_at_mid_gap": {"HSE06": "0", "screened hybrid": "0", "r²SCAN+rVV10": "0", "rev-vdW-DF2": "0"}, "charges_stable_within_the_gap": {"HSE06": [0], "screened hybrid": [0, -1]}, "charge_transition_levels": [{"transition": "(0/-1)", "caution": "Some of these results are doubtful; see the notes after them.", "from_the_vacuum_eV": {"HSE06": -3.89, "screened hybrid": -4.0, "r²SCAN+rVV10": -4.04, "r²SCAN+rVV10 with spin–orbit coupling": -4.03}, "above_the_valence_band_eV": {"HSE06": 2.24, "screened hybrid": 2.44, "r²SCAN+rVV10": 1.91, "r²SCAN+rVV10 with spin–orbit coupling": 1.72}, "below_the_conduction_band_eV": {"HSE06": -0.26, "screened hybrid": 0.03, "r²SCAN+rVV10": -0.33, "r²SCAN+rVV10 with spin–orbit coupling": -0.33}, "notes_on_the_results": {"caution": ["The defect overlaps its images, so this value depends on the cell's size. In r²SCAN+rVV10 it moves by +0.15 eV from Γ to the zone's boundary. At the charge 0 the same atoms were 1.3 eV lower as another defect, in HSE06, which isn't counted."]}}, {"transition": "(-1/-2)", "caution": "Some of these results are doubtful; see the notes after them.", "from_the_vacuum_eV": {"HSE06": -3.75, "screened hybrid": -3.79, "r²SCAN+rVV10": -3.77, "r²SCAN+rVV10 with spin–orbit coupling": -3.74}, "above_the_valence_band_eV": {"HSE06": 2.38, "screened hybrid": 2.65, "r²SCAN+rVV10": 2.18, "r²SCAN+rVV10 with spin–orbit coupling": 2.01}, "below_the_conduction_band_eV": {"HSE06": -0.4, "screened hybrid": -0.17, "r²SCAN+rVV10": -0.61, "r²SCAN+rVV10 with spin–orbit coupling": -0.61}, "notes_on_the_results": {"caution": ["The defect overlaps its images, so this value depends on the cell's size. In r²SCAN+rVV10 it moves by -0.12 eV from Γ to the zone's boundary."]}}], "agreement_of_the_methods": "HSE06, r²SCAN+rVV10 and rev-vdW-DF2 agree on the sign of the formation energy from the elements, and span 0.45 eV, or 10% of the largest. HSE06, screened hybrid, r²SCAN+rVV10 and rev-vdW-DF2 agree on its charge at mid-gap. From the vacuum, the 3 functionals' (0/-1) levels span 0.15 eV, or 8% of HSE06's gap. From the vacuum, the 3 functionals' (-1/-2) levels span 0.04 eV, or 2% of HSE06's gap.", "states": [{"charge": 0, "method": "HSE06", "net_spin_μB": 3, "structure": "One Re lies 0.06 Å inwards from a site of Se, with 3 Pt at 2.51 Å.", "largest_moments_μB": ["Re 3.11", "Se -0.10", "Se -0.10", "Se -0.10"], "Bader_charges_e": ["Re +0.74"], "one_electron_levels_in_the_gap_eV": {"HSE06": [], "r²SCAN+rVV10 with spin–orbit coupling": []}, "nearest_atoms": ["Re 0.00 0.00 1.21", "Pt 0.00 -2.16 -0.06", "Pt -1.87 1.08 -0.06", "Pt 1.87 1.08 -0.06", "Se 1.84 -1.06 -1.33", "Se 0.00 2.13 -1.33", "Se -1.84 -1.06 -1.33", "Se -1.84 3.18 1.28", "Se 1.84 -3.18 1.28", "Se 3.68 0.00 1.28", "Se 1.84 3.18 1.28", "Se -1.84 -3.18 1.28", "Se -3.68 0.00 1.28"], "next_states_found": [{"higher_by_eV": {"HSE06": 0.87}, "net_spin_μB": 1, "structure": "One Pt lies 1.26 Å along the normal and 0.68 Å sideways from a site of Pt, with 3 Se at 2.38 (×2) and 2.53 Å and 1 Re at 2.41 Å. From it, that site's other neighbours are 2 Se at 3.68 Å. One Re lies 1.04 Å inwards and 0.69 Å sideways from a site of Se, with 3 Pt at 2.41 and 2.61 (×2) Å and 2 Se at 2.44 Å. Those two sites are 2.50 Å apart. The sheet bends by 0.3 Å across the cell."}]}, {"charge": -1, "method": "HSE06", "net_spin_μB": 2, "structure": "One Re lies 0.07 Å inwards from a site of Se, with 3 Pt at 2.50 Å.", "largest_moments_μB": ["Re 3.06", "Se -0.10", "Se -0.10", "Se -0.10", "Pt -0.10", "Pt -0.10", "Pt -0.09"], "Bader_charges_e": ["Re +0.72"], "one_electron_levels_in_the_gap_eV": {"HSE06": ["1.75: down, filled, 60% on Se, 38% on Pt"], "r²SCAN+rVV10 with spin–orbit coupling": ["1.33: filled"]}, "charge_correction_eV": 0.7, "nearest_atoms": ["Re 0.00 0.00 1.19", "Pt 0.00 -2.17 -0.06", "Pt -1.88 1.08 -0.06", "Pt 1.88 1.08 -0.06", "Se 1.81 -1.04 -1.35", "Se -1.81 -1.04 -1.35", "Se 0.00 2.09 -1.35", "Se 1.84 -3.19 1.26", "Se 3.68 0.00 1.26", "Se -1.84 -3.19 1.26", "Se -1.84 3.19 1.26", "Se 1.84 3.19 1.26", "Se -3.68 0.00 1.26"], "next_states_found": [{"higher_by_eV": {"HSE06": 0.01}, "net_spin_μB": 4, "structure": "One Re lies 0.05 Å inwards from a site of Se, with 3 Pt at 2.51 Å."}, {"higher_by_eV": {"HSE06": 0.1}, "net_spin_μB": 2, "structure": "One Pt lies 1.61 Å along the normal and 0.48 Å sideways from a site of Pt, with 1 Re at 2.34 Å and 2 Se at 2.38 Å. From it, that site's other neighbours are 3 Se at 3.40 and 3.78 (×2) Å. One Re lies 1.01 Å inwards and 0.73 Å sideways from a site of Se, with 3 Pt at 2.34 and 2.63 (×2) Å and 2 Se at 2.43 Å. Those two sites are 2.50 Å apart. The sheet bends by 0.2 Å across the cell."}]}, {"charge": -2, "method": "HSE06", "net_spin_μB": 1, "structure": "One Pt lies 1.67 Å along the normal and 0.45 Å sideways from a site of Pt, with 1 Re at 2.36 Å and 2 Se at 2.36 Å. From it, that site's other neighbours are 3 Se at 3.52 and 3.76 (×2) Å. One Re lies 1.01 Å inwards and 0.73 Å sideways from a site of Se, with 3 Pt at 2.36 and 2.63 (×2) Å and 2 Se at 2.39 Å. Those two sites are 2.50 Å apart. The sheet bends by 0.2 Å across the cell.", "largest_moments_μB": ["Re 0.97", "Pt 0.06"], "Bader_charges_e": ["Pt -0.32", "Re +0.94"], "one_electron_levels_in_the_gap_eV": {"HSE06": ["0.05: up, filled, 71% on Se, 16% on Re, 13% on Pt", "0.11: up, filled, 79% on Se, 19% on Pt", "0.21: up, filled, 61% on Se, 21% on Re, 18% on Pt", "0.35: up, filled, 63% on Se, 30% on Pt, 8% on Re", "0.60: up, filled, 78% on Se, 19% on Pt", "0.80: up, filled, 42% on Se, 35% on Pt, 23% on Re", "0.11: down, filled, 78% on Se, 20% on Pt", "0.26: down, filled, 71% on Se, 21% on Pt, 9% on Re", "0.38: down, filled, 63% on Se, 29% on Pt, 8% on Re", "0.57: down, filled, 81% on Se, 17% on Pt", "0.96: down, filled, 38% on Se, 33% on Pt, 29% on Re"], "r²SCAN+rVV10 with spin–orbit coupling": ["0.04 (×2): filled", "0.10: filled", "0.20: filled", "0.29: filled", "0.34: filled", "0.49: filled", "0.53: filled", "0.70: filled", "0.79: filled"]}, "charge_correction_eV": 3.0, "nearest_atoms": ["Pt -1.06 0.61 1.77", "Re 0.55 -0.32 0.30", "Se -0.61 2.93 1.69", "Se -2.85 -0.93 1.69", "Se 1.05 1.44 -1.24", "Se -0.73 -1.63 -1.25", "Pt 1.15 -2.83 -0.19", "Pt 3.03 0.42 -0.19", "Se -2.69 1.56 -1.21", "Se 2.98 -1.72 -1.42", "Se 2.98 -3.83 1.17", "Se 4.80 -0.66 1.17", "Se 3.06 2.46 1.23", "Se -0.60 -3.88 1.23", "Pt -2.51 3.61 0.17", "Pt -4.38 0.37 0.17", "Pt 1.18 3.60 0.07", "Pt -2.53 -2.82 0.07", "Se -4.36 2.52 1.45"], "next_states_found": [{"higher_by_eV": {"HSE06": 0.3}, "net_spin_μB": 3, "structure": "One Pt lies 1.52 Å along the normal and 0.51 Å sideways from a site of Pt, with 2 Se at 2.35 Å and 1 Re at 2.43 Å. From it, that site's other neighbours are 3 Se at 3.34 and 3.81 (×2) Å. One Re lies 0.13 Å from the sheet's middle plane, in a hollow, with 3 Pt at 2.43 and 2.63 (×2) Å and 3 Se at 2.45 (×2) and 3.14 Å. A site of Se is empty, and around it Pt–Pt is 3.87 Å, against 3.69 Å in the perfect sheet. Those two sites are 2.50 Å apart. The sheet bends by 0.2 Å across the cell."}, {"higher_by_eV": {"HSE06": 0.57}, "net_spin_μB": 3, "structure": "One Re lies on a site of Se, with 3 Pt at 2.51 Å."}]}], "lowest_neutral_shapes_of_the_search": [{"method": "r²SCAN+rVV10, roughly, in the small cell", "above_the_lowest_eV": 0.0, "net_spin_μB": 3, "structure": "One Re lies 0.07 Å inwards from a site of Se, with 3 Pt at 2.50 Å."}, {"method": "r²SCAN+rVV10, roughly, in the small cell", "above_the_lowest_eV": 0.75, "net_spin_μB": 1, "structure": "One Pt lies 1.19 Å along the normal and 0.71 Å sideways from a site of Pt, with 1 Re at 2.37 Å and 3 Se at 2.38 (×2) and 2.57 Å. From it, that site's other neighbours are 2 Se at 3.62 Å. One Re lies 1.07 Å inwards and 0.70 Å sideways from a site of Se, with 3 Pt at 2.37 and 2.60 (×2) Å and 2 Se at 2.43 Å. Those two sites are 2.52 Å apart. The sheet bends by 0.2 Å across the cell."}, {"method": "r²SCAN+rVV10, roughly, in the small cell", "above_the_lowest_eV": 1.99, "net_spin_μB": 3, "structure": "One Re lies 0.10 Å beyond the sheet's outer plane of atoms, in a hollow, with 3 Pt at 2.43, 2.61 and 3.03 Å and 3 Se at 2.49, 2.65 and 2.77 Å. A site of Se is empty, and around it Pt–Pt is 3.25, 3.73 and 3.75 Å, against 3.68 Å in the perfect sheet. Of the host's atoms, these have drawn apart: Pt–Se from 2.51 to 3.47 Å. The sheet bends by 0.1 Å across the cell."}, {"method": "r²SCAN+rVV10, roughly, in the small cell", "above_the_lowest_eV": 2.08, "net_spin_μB": 3, "structure": "One Pt lies 0.13 Å along the normal and 1.02 Å sideways from a site of Pt, with 1 Re at 2.34 Å, 3 Se at 2.38, 2.40 and 2.65 Å and 2 Pt at 2.78 and 3.09 Å. From it, that site's other neighbours are 2 Se at 3.51 and 3.75 Å. One Re lies 0.67 Å along the normal and 1.38 Å sideways from a site of Pt, with 3 Pt at 2.34, 2.59 and 2.98 Å and 3 Se at 2.38, 2.42 and 3.01 Å. A site of Se is empty, and around it Pt–Pt is 3.83 Å, against 3.68 Å in the perfect sheet. Those two sites are 2.51 Å apart."}], "the_same_neutral_atoms_as_another_defect": {"lower_by_eV": {"HSE06": 1.32, "r²SCAN+rVV10": 1.32}, "method": "HSE06", "net_spin_μB": 3, "structure": "One Pt lies 0.06 Å outwards and 0.07 Å sideways from a site of Se, with 1 Re at 2.49 Å and 2 Pt at 2.57 Å. One Re lies on a site of Pt, with 1 Pt at 2.49 Å and 5 Se at 2.55 Å. Those two sites are 2.50 Å apart."}, "run_times": ["r²SCAN+rVV10 single point in our DFT code (36 atoms): 16 s on 4 vCPUs (AMD EPYC).", "r²SCAN+rVV10 rough relaxations of the search, up to eight in turn, in our DFT code, 17 runs (36 atoms): 78 to 1,265 s each on 4 vCPUs (AMD EPYC 9755).", "relaxations with a learned potential, and not DFT (36 atoms): 8 s on one shared H100.", "r²SCAN+rVV10 single point in our DFT code, 7 runs (75 atoms): 33 to 184 s each on 16 vCPUs (AMD EPYC, AMD EPYC 9755).", "r²SCAN+rVV10 relaxation in our DFT code, 13 runs (75 atoms): 167 to 975 s each on 16 vCPUs (AMD EPYC 9755, Intel Xeon 6975P-C, Intel Xeon Platinum 8488C).", "HSE06 single point in our DFT code (75 atoms): 15 s on one H200.", "HSE06 relaxation in our DFT code, 13 runs (75 atoms): 14 to 21 s each on one H100.", "r²SCAN+rVV10 search for a lower electronic state in our DFT code, 8 runs (75 atoms): 326 to 3,310 s each on 16 vCPUs (AMD EPYC 9755).", "HSE06 search for a lower electronic state in our DFT code, 7 runs (75 atoms): 27 to 34 s each on one H100.", "screened hybrid single point in our DFT code (75 atoms): 23 s on one H200.", "screened hybrid single point with a search for a lower electronic state in our DFT code, 5 runs (75 atoms): 82 to 97 s each on one H100.", "rev-vdW-DF2 single point in our DFT code (75 atoms): 21 s on 16 vCPUs (AMD EPYC).", "rev-vdW-DF2 relaxation with a search for a lower electronic state in our DFT code, 5 runs (75 atoms): 196 to 443 s each on 16 vCPUs (AMD EPYC 9755).", "r²SCAN+rVV10 spin–orbit single point in our DFT code (75 atoms): 12 s on one H100.", "r²SCAN+rVV10 spin–orbit single point with a search for a lower electronic state in our DFT code, 5 runs (75 atoms): 30 to 38 s each on one H100."]}